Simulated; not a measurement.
{"formula": "NaBaScSi2O7", "space_group": "P2_1/m", "property": "dielectric response", "method": {"name": "r²SCAN perturbation theory, at 0 K", "program": "dft", "known_error": "In our tests against measurements, in r²SCAN, electronic permittivities under 5, in transition metals' compounds, were typically 10% off (4 crystals), and static ones under 20 were 4% off (85, mostly measured at room temperature)."}, "notes": ["The indices and the reflectance, at normal incidence, hold well below the gap and above the vibrations, and the polarisability is by Clausius and Mossotti's relation. A single permittivity is a mean over directions, and the single index and the reflectance follow from the mean electronic permittivity. The principal indices are listed lowest first, and the birefringence is their spread.", "Tensors have x along a and y in the plane of a and b, and a Born tensor is that of the atom at its site's listed position, with a row for each direction of the field. An element's sites are numbered in the structure's order.", "The listed frequencies are harmonic, at Γ and transverse, with each degenerate set given once. Stability away from Γ wasn't calculated.", "The remaining notes are on the crystal's structure and ground state.", "The gap in r²SCAN is typically 20 to 30% too narrow, by our tests."], "structure": {"cell": {"a": 6.84, "b": 5.637, "c": 8.822, "beta": 109.45}, "sites": [["Na", "2e", 0.2285, 0.25, 0.0042], ["Ba", "2e", 0.206, 0.25, 0.5343], ["Sc", "2e", 0.8001, 0.25, 0.7335], ["Si", "2e", 0.5522, 0.25, 0.3193], ["Si", "2e", 0.8584, 0.25, 0.1562], ["O", "2e", 0.6129, 0.25, 0.1515], ["O", "2e", 0.763, 0.25, 0.4752], ["O", "2e", 0.8645, 0.25, 0.9757], ["O", "4f", 0.036, 0.5092, 0.7489], ["O", "4f", 0.4183, 0.0139, 0.3146]], "relaxed_in": "r²SCAN", "starting_structure": "a measured one from the Crystallography Open Database"}, "values": {"static_permittivity": 15.7, "electronic_permittivity": 3.04, "ionic_permittivity": 12.6, "refractive_index": 1.74, "principal_refractive_indices": [1.73, 1.733, 1.767], "birefringence": 0.037, "reflectance_below_the_gap": 0.073, "electronic_polarisability_Å3_per_formula_unit": 15.5, "static_permittivity_tensor": [[10.7, 0, -0.9], [0, 24.7, 0], [-0.9, 0, 11.6]], "electronic_permittivity_tensor": [[3.0, 0, 0], [0, 3.12, 0], [0, 0, 3.0]], "born_charges_e": [{"site": "Na", "mean": 1.16, "tensor": [[1.07, 0, 0.11], [0, 1.16, 0], [0.08, 0, 1.26]]}, {"site": "Ba", "mean": 2.64, "tensor": [[2.76, 0, -0.06], [0, 2.87, 0], [0.01, 0, 2.29]]}, {"site": "Sc", "mean": 3.94, "tensor": [[3.65, 0, 0.16], [0, 4.16, 0], [0.18, 0, 4.0]]}, {"site": "Si1", "mean": 3.21, "tensor": [[3.39, 0, -0.28], [0, 3.43, 0], [0.16, 0, 2.81]]}, {"site": "Si2", "mean": 3.31, "tensor": [[3.09, 0, 0.05], [0, 3.14, 0], [-0.58, 0, 3.71]]}, {"site": "O1", "mean": -1.86, "tensor": [[-2.61, 0, 0.55], [0, -1.17, 0], [0.5, 0, -1.8]]}, {"site": "O2", "mean": -2.08, "tensor": [[-1.9, 0, -0.2], [0, -1.97, 0], [-0.26, 0, -2.36]]}, {"site": "O3", "mean": -2.04, "tensor": [[-1.24, 0, 0.31], [0, -1.32, 0], [0.56, 0, -3.57]]}, {"site": "O4", "mean": -2.07, "tensor": [[-1.87, -0.54, -0.14], [-0.55, -2.49, -0.32], [-0.03, -0.35, -1.84]]}, {"site": "O5", "mean": -2.08, "tensor": [[-2.24, -0.77, -0.18], [-0.83, -2.66, -0.17], [-0.3, -0.18, -1.33]]}], "infrared_active_frequencies_cm-1": [40, 86, 102, 113, 129, 141, 147, 176, 186, 234, 238, 261, 278, 303, 330, 332, 337, 364, 380, 402, 463, 471, 488, 545, 574, 710, 865, 897, 902, 932, 967, 983, 1048], "permittivity_that_each_adds": [4.31, 0.54, 0.79, 1.56, 0.91, 0.07, 0.05, 0.02, 0.82, 0.03, 0.0, 0.03, 0.2, 0.77, 0.57, 0.27, 0.62, 0.03, 0.02, 0.03, 0.24, 0.0, 0.0, 0.01, 0.01, 0.03, 0.11, 0.12, 0.14, 0.04, 0.14, 0.07, 0.06], "other_optical_frequencies_cm-1": [43, 56, 80, 103, 104, 118, 125, 138, 140, 159, 177, 180, 219, 255, 262, 289, 297, 324, 340, 353, 356, 395, 417, 472, 485, 503, 557, 590, 733, 851, 897, 922, 946, 957, 970, 1006], "highest_polar_longitudinal_frequency_cm-1": 1103}, "ground_state": {"method": "r²SCAN", "program": "dft", "energy_above_hull_meV_per_atom": 0, "magnetic_order": "none"}, "notes_on_the_results": {"notes": ["Of the 12.6 that the ions add to the mean permittivity, 4.31 comes from the vibration at 40 cm⁻¹ (kinetic energy 75% Na and 18% O) and 1.56 from that at 113 cm⁻¹ (60% Na, 19% O and 12% Ba). The polar vibrations' mean frequency, weighted by what each adds and taken over inverse squares, is 64 cm⁻¹.", "The lowest optical vibration's kinetic energy is 75% Na and 18% O, and the highest one's 69% O and 31% Si.", "The structure's symmetry forbids piezoelectricity."]}, "run_times": {"this_property": ["r²SCAN DFPT Γ-point phonons, permittivity and Born charges with their ground state (24 atoms, 36 k-points, further k-points of its own for the field's response): 58 s on 16 vCPUs (AMD EPYC)."]}}